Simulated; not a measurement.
{"formula": "Mn2AlB2", "space_group": "Cmmm", "property": "lattice thermal conductivity", "of": {"temperature_K": 600}, "method": {"name": "the phonons' Boltzmann equation with three-phonon, four-phonon and isotope scattering but none by electrons or spins, and wave-like tunnelling between branches, on forces from r²SCAN", "program": "The DFT code, phono3py 4.13 and FourPhonon 1.3, with our own scripts for the force constants", "known_error": "In our test on six metals, against the lattice's part in published calculations that have the electrons' scattering, three came within 15% and three were about 2 to 4 times too high, and four carbides and nitrides that we checked for their high values were 4 to 9 times too high."}, "notes": ["The crystal is taken as perfectly ordered, and any mixing of its elements on one kind of site, as in a solid solution, would usually lower the conductivity, and greatly if their masses differ widely.", "The conductivity is a mean over directions, for the perfect lattice as it is at 0 K, whether or not that survives to this temperature.", "The force constants were fitted to the forces in 82 randomly displaced supercells, without the long-range forces of Born charges, which need a gap.", "The forces are those of its antiferromagnetic order at 0 K. Heat that the spins carry is left out, and so is their scattering of phonons.", "In r²SCAN the crystal has no gap, or one of under 0.1 eV. Heat that electrons carry, which is most of a good metal's, is left out, and so is their scattering of phonons. In our test, InAs, InSb and black phosphorus, whose calculated gaps are under 0.1 eV, came within 13% of their measured conductivities. Cu, TiC and θ-TaN came within 15% of the lattice's part in published calculations that have that scattering, but W was 4 times as high. Al was about 2 to 3.5 times as high as published even without it.", "The strongest bonds set the cubic forces' share, which says little of a loosely held atom.", "The carriers' medians are weighted by the heat that each mode carries, and that of the free path needn't be the product of the other two. These medians follow whichever modes still carry the heat, so more scattering can raise them.", "Branches are counted from the lowest at each wavevector.", "The phonons' mesh has 2,550 wavevectors, and a listed mode's share of the heat is that of all its equivalent wavevectors together. The modes nearest Γ also stand for the longer waves that the mesh misses, so their shares, and those of the lowest frequencies, depend on the mesh.", "Tunnelling between branches is in the conductivity, and is left out of the shares of the heat and of the medians. Tunnelling isn't calculated again for any figure in grains, with one isotope or without four-phonon scattering.", "The grains' walls are taken to scatter every phonon.", "The heat capacity and the diffusivity too are the vibrations' alone.", "The supercells' electrons are smeared by 0.2 eV, which weakens any anomaly that comes from the Fermi surface.", "Wavevectors q are in the reciprocal axes of the conventional cell.", "The remaining notes are on the crystal's structure and ground state.", "r²SCAN can give a metal moments that are too large, or that the real one lacks, and can choose the wrong order."], "structure": {"cell": {"a": 2.965, "b": 11.079, "c": 2.921}, "sites": [["Mn", "4i", 0, 0.1442, 0], ["Al", "2c", 0.5, 0, 0.5], ["B", "4j", 0, 0.2924, 0.5]], "relaxed_in": "r²SCAN", "starting_structure": "a measured one from the Crystallography Open Database"}, "values": {"conductivity_W_per_m_K": 15, "conductivity_by_axis_W_per_m_K": {"a": 19, "b": 14, "c": 13}, "isotopically_pure_conductivity_W_per_m_K": 15, "conductivity_in_100_nm_grains_W_per_m_K": 11, "lattice_thermal_diffusivity_mm2_per_s": 3.8, "isochoric_heat_capacity_MJ_per_m3_K": 3.95, "heat_carriers": {"median_free_path_nm": 22, "median_speed_km_per_s": 4.2, "median_lifetime_ps": 5.4, "percent_of_heat_capacity_that_carries_half_the_heat": 2.2}, "frequency_below_which_heat_is_carried_cm-1": {"50%": 147, "90%": 238}, "percent_of_heat_by_frequency_cm-1": {"0 to 50": 9, "50 to 100": 19, "100 to 150": 23, "150 to 200": 24, "200 to 250": 17, "250 to 300": 5, "over 300": 3}, "percent_of_heat_by_branch": {"1": 23, "2": 26, "3": 34, "4": 5, "5": 4, "6": 2, "7 to 15": 5}, "modes_that_carry_the_most_heat": [{"branch": 3, "at": "q = (1/15, 0, 0)", "equivalent_wavevectors": 2, "frequency_cm-1": 60, "speed_km_per_s": 7.8, "lifetime_ps": 64, "percent_of_heat": 3.7}, {"branch": 3, "at": "q = (0, 1/5, 0)", "equivalent_wavevectors": 2, "frequency_cm-1": 45, "speed_km_per_s": 7.3, "lifetime_ps": 90, "percent_of_heat": 3.4}, {"branch": 1, "at": "q = (1/15, 1/5, 0)", "equivalent_wavevectors": 4, "frequency_cm-1": 46, "speed_km_per_s": 4.6, "lifetime_ps": 44, "percent_of_heat": 1.4}, {"branch": 3, "at": "q = (1/15, 1/5, 1/17)", "equivalent_wavevectors": 8, "frequency_cm-1": 94, "speed_km_per_s": 7.8, "lifetime_ps": 7.8, "percent_of_heat": 1.2}, {"branch": 3, "at": "q = (1/15, 1/5, 0)", "equivalent_wavevectors": 4, "frequency_cm-1": 79, "speed_km_per_s": 8.0, "lifetime_ps": 11, "percent_of_heat": 1.1}, {"branch": 3, "at": "q = (0, 2/5, 0)", "equivalent_wavevectors": 2, "frequency_cm-1": 88, "speed_km_per_s": 6.8, "lifetime_ps": 40, "percent_of_heat": 1.1}, {"branch": 3, "at": "q = (1/15, 2/5, 1/17)", "equivalent_wavevectors": 8, "frequency_cm-1": 122, "speed_km_per_s": 7.2, "lifetime_ps": 8.6, "percent_of_heat": 0.9}, {"branch": 3, "at": "q = (1/15, 0, 1/17)", "equivalent_wavevectors": 4, "frequency_cm-1": 80, "speed_km_per_s": 7.7, "lifetime_ps": 9.7, "percent_of_heat": 0.9}], "heat_capacity_weighted_anharmonic_linewidth_percent_of_frequency": 1.4, "cubic_forces_at_classical_thermal_displacements_percent_of_harmonic": 20, "four_phonon_percent_of_heat_carrying_phonons_scattering": 8, "tunnelling_percent_of_conductivity": 1}, "ground_state": {"method": "r²SCAN", "program": "dft", "energy_above_hull_meV_per_atom": 0, "magnetic_order": "antiferromagnetic"}, "notes_on_the_results": {"notes": ["The conductivity would be 10% higher without four-phonon scattering, and unchanged in the relaxation-time approximation.", "Our own correction for the longest sound waves, which phono3py's mesh samples poorly, gives 8% of the conductivity.", "A separate calculation of its harmonic spectrum, by frozen waves, found no imaginary mode at its own wavevectors."]}, "run_times": {"this_property": ["Drawing of randomly displaced supercells: 1 s on 4 vCPUs (AMD EPYC).", "r²SCAN single point, 86 runs (spin-polarised): from 33 s (30 atoms, 60 k-points) to 5.5 min (40 atoms, 75 k-points) on 16 vCPUs, summing to 2.7 h.", "phono3py and FourPhonon, phonon Boltzmann transport with three-phonon scattering and randomly sampled four-phonon processes, after a fit of force constants to given forces (5 atoms, 2,550 three-phonon q-points): 9.4 min on 16 vCPUs (AMD EPYC).", "Together these used 46 vCPU-hours."]}}